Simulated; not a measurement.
{"formula": "Ti8Bi9", "space_group": "P4/nmm", "property": "Bader charges", "method": {"name": "r²SCAN, with Bader's analysis of the density", "program": "our DFT code", "known_error": "In our tests on over 100 crystals, our DFT code's and VASP's mean charges of an element differed by 0.01 e in the median, and by about 0.3 e at most, in perchlorates, where our DFT code's match a calculation with all the electrons."}, "notes": ["Sites are numbered by element in the order of the structure's list, and are given only where an element's atoms differ by 0.05 e or more.", "A Bader charge is not an oxidation state: in a salt it's usually smaller, and in an alloy it also counts how the atoms share the space.", "Our own script averages the atoms' charges, and gives any maximum of the density on a bond between two like atoms of a non-metal or metalloid to those atoms.", "Electrons between the atoms, as in an electride, count as an atom's unless the density has a maximum there.", "The values leave out spin–orbit coupling.", "The remaining notes are on the crystal's structure and ground state.", "r²SCAN can give a metal moments that are too large, or that the real one lacks, and can choose the wrong order."], "caution": "The crystal's structure or ground state is in some doubt; see the notes after the results.", "structure": {"origin_choice": 2, "cell": {"a": 10.294, "c": 7.429}, "sites": [["Ti", "2c", 0.25, 0.25, 0.0799], ["Ti", "2c", 0.25, 0.25, 0.5798], ["Ti", "4d", 0, 0, 0], ["Ti", "8i", 0.25, 0.6102, 0.1541], ["Bi", "2b", 0.75, 0.25, 0.5], ["Bi", "8i", 0.25, 0.0118, 0.8127], ["Bi", "8j", 0.0853, 0.0853, 0.3472]], "relaxed_in": "r²SCAN", "starting_structure": "a calculated one from the Materials Project"}, "values": {"mean_charges_e": {"Ti": 1.01, "Bi": -0.9}, "charges_of_unlike_sites_e": {"Ti1": 1.16, "Ti2": 1.24, "Ti3": 0.98, "Ti4": 0.93, "Bi1": -0.77, "Bi2": -1.02, "Bi3": -0.8}, "mean_basin_volumes_Å3": {"Ti": 13.2, "Bi": 32.0}}, "ground_state": {"method": "r²SCAN", "program": "our DFT code", "energy_above_hull_meV_per_atom": 0, "magnetic_order": "antiferromagnetic", "kind_of_order_is_decided_in_this_method": false}, "notes_on_the_results": {"notes": ["The remaining notes are on the crystal's structure and ground state.", "The magnetic order is undecided, since the lowest states are too close to rank with confidence."]}, "run_times": {"this_property": ["Our DFT code, r²SCAN single point with Bader charges (68 atoms, 64 k-points, spin-polarised): 21 min on 16 vCPUs (AMD EPYC)."]}}